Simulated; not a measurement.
{"formula": "HfTiS4", "space_group": "P2/m", "property": "Seebeck coefficient against doping and temperature", "of": {"carriers": "electrons"}, "method": {"name": "Boltzmann equation at a constant relaxation time, on HSE06's bands with spin–orbit coupling, as our own script fitted them to its levels and r²SCAN's", "program": "The DFT code and BoltzTraP2 26.3.1", "known_error": "In our tests on 16 doped crystals with gaps under 1 eV in r²SCAN, it missed 66 measured coefficients by 20 μV/K in the median, and nine in ten by under 70."}, "notes": ["BoltzTraP2 interpolated the bands from 615 k-points that symmetry leaves distinct, and misses further points near the edges by about 1 meV.", "Each mass is that of one parabolic band with as many electrons and the same conductivity or Seebeck coefficient. Those are of the electrons alone, and count the undoped crystal's own among them.", "The values without an axis are for grains of all orientations side by side. In so low a symmetry the axes are the conductivity's principal ones, which are found anew at each doping and temperature.", "While one sign of carrier conducts, the coefficient depends on how the relaxation time changes with energy, and not on its length. The second set of values has scattering in proportion to the density of states, which in doped crystals missed measurements by more, nearly always falling short, and sometimes had the wrong sign.", "Doping only moves the Fermi level in the static crystal's bands, which is crude at 10²¹ per cm³. Phonon drag and polarons are left out, and whether the crystal can be so doped or so heated isn't calculated."], "caution": "Some of these results are doubtful; see the notes after them.", "structure": {"cell": {"a": 6.107, "b": 3.527, "c": 5.803, "beta": 90.07}, "sites": [["Hf", "1a", 0, 0, 0], ["Ti", "1e", 0.5, 0.5, 0], ["S", "2m", 0.344, 0, 0.2415], ["S", "2n", 0.1769, 0.5, 0.7517]], "relaxed_in": "r²SCAN+rVV10", "starting_structure": "a calculated one from the Alexandria database"}, "values": {"net_doping_per_cm3": [1e+18, 1e+19, 1e+20, 1e+21], "seebeck_coefficient_microvolt_per_K": {"300 K": [-562, -366, -189, -81], "600 K": [-689, -491, -300, -140], "900 K": [-572, -553, -360, -178]}, "seebeck_coefficient_with_scattering_by_density_of_states_microvolt_per_K": {"300 K": [-476, -282, -114, -36], "600 K": [-593, -396, -208, -79], "900 K": [-423, -466, -276, -119]}, "seebeck_coefficient_by_axis_microvolt_per_K": {"best conducting": {"300 K": [-569, -373, -194, -81], "600 K": [-692, -494, -302, -139], "900 K": [-663, -554, -359, -175]}, "second": {"300 K": [-557, -362, -189, -87], "600 K": [-694, -497, -306, -147], "900 K": [-612, -564, -370, -190]}, "third": {"300 K": [-538, -342, -161, -48], "600 K": [-640, -442, -250, -94], "900 K": [51, -485, -306, -130]}}, "conductivity_over_relaxation_time_1e18_per_ohm_m_s": {"300 K": [0.037, 0.37, 3.5, 31], "600 K": [0.033, 0.33, 3.2, 29], "900 K": [0.036, 0.3, 3.0, 28]}, "conductivity_over_relaxation_time_by_axis_1e18_per_ohm_m_s": {"best conducting": {"300 K": [0.063, 0.63, 6.2, 56], "600 K": [0.058, 0.58, 5.7, 53], "900 K": [0.061, 0.53, 5.3, 50]}, "second": {"300 K": [0.037, 0.36, 3.4, 31], "600 K": [0.033, 0.33, 3.2, 31], "900 K": [0.037, 0.31, 3.1, 30]}, "third": {"300 K": [0.011, 0.11, 1.0, 5.2], "600 K": [0.0076, 0.075, 0.7, 4.6], "900 K": [0.011, 0.054, 0.52, 3.9]}}, "undoped_seebeck_coefficient_microvolt_per_K": {"600 K": 127, "900 K": 107}, "undoped_seebeck_coefficient_with_scattering_by_density_of_states_microvolt_per_K": {"600 K": 249, "900 K": 276}, "undoped_seebeck_coefficient_by_axis_microvolt_per_K": {"best conducting": {"600 K": -389, "900 K": -214}, "second": {"600 K": 865, "900 K": 24}, "third": {"600 K": -40, "900 K": 634}}, "undoped_conductivity_over_relaxation_time_1e18_per_ohm_m_s": {"600 K": 0.00035, "900 K": 0.023}, "undoped_conductivity_over_relaxation_time_by_axis_1e18_per_ohm_m_s": {"best conducting": {"600 K": 0.0004, "900 K": 0.027}, "second": {"600 K": 0.00035, "900 K": 0.021}, "third": {"600 K": 0.00029, "900 K": 0.02}}, "undoped_carriers_of_each_sign_per_cm3": {"600 K": 4700000000000000.0, "900 K": 3.2e+17}, "fermi_level_above_the_conduction_band_bottom_eV": {"300 K": [-0.1, -0.04, 0.04, 0.17], "600 K": [-0.27, -0.15, -0.02, 0.15], "900 K": [-0.46, -0.28, -0.1, 0.11]}, "conductivity_mass_in_electron_masses": {"300 K": [0.76, 0.77, 0.8, 0.92], "600 K": [0.86, 0.86, 0.88, 0.96], "900 K": [0.94, 0.94, 0.95, 1.0]}, "seebeck_mass_in_electron_masses": {"300 K": [1.7, 1.7, 1.9, 2.8], "600 K": [2.3, 2.3, 2.4, 2.8], "900 K": [2.5, 2.5, 2.5, 2.6]}, "highest_power_factor_over_relaxation_time_1e10_W_per_m_K2_s": {"300 K": 20, "600 K": 57, "900 K": 89}, "doping_at_that_power_factor_per_cm3": {"300 K": 1e+21, "600 K": 1e+21, "900 K": 1e+21}, "seebeck_coefficient_at_that_power_factor_microvolt_per_K": {"300 K": -83, "600 K": -140, "900 K": -178}, "with_a_coefficient_of_at_least_100_microvolt_per_K": {"highest_power_factor_over_relaxation_time_1e10_W_per_m_K2_s": {"300 K": 19}, "doping_at_that_power_factor_per_cm3": {"300 K": 6e+20}, "seebeck_coefficient_at_that_power_factor_microvolt_per_K": {"300 K": -101}}, "gap_of_these_bands_eV": 1.08}, "ground_state": {"method": "r²SCAN+rVV10", "program": "dft", "energy_above_hull_meV_per_atom": 18, "magnetic_order": "none"}, "notes_on_the_results": {"notes": ["The bands are r²SCAN's, corrected by a fit to HSE06's own levels at 63 k-points. Near the edges the fit misses a point that is left out of it by about 4 meV, on average.", "The bands have a gap of 1.08 eV, against a gap of 0.55 eV in r²SCAN with spin–orbit coupling.", "Within 0.3 eV of their bottom, the conduction bands have minima at the zone-boundary point k = (0.5, 0.5, −0.5) (one valley), at the zone-boundary point k = (0, 0, 0.5) (one valley, 0.01 eV higher) and at the zone-boundary point k = (0.5, 0.5, −0.5) (one valley, 0.15 eV higher). Here k is in the reciprocal axes of the conventional cell. Valleys with a barrier of under 15 meV between them count as one.", "The undoped crystal's own electrons and holes change the coefficient by 10 μV/K or more up to 10¹⁸ per cm³ at 900 K, and the second set's often at heavier doping and lower temperature too. Those values hang on the gap, and on giving electrons and holes the same relaxation time.", "The undoped values hang on the gap, and the coefficient above all on the assumption that electrons and holes have the same relaxation time. At 600 K they hold only for a perfect crystal, since a real one's defects can outnumber so few carriers. At 300 K the gap is too wide for the sums to give them.", "The highest power factor is sought among the dopings of 10¹⁷ to 10²¹ per cm³ that give the coefficient the carriers' own sign, and leave the Fermi level within 0.5 eV of the gap. At 600 and 900 K it is still rising at one of those limits. At 300 K its coefficient is under 100 μV/K in size, so the carriers' own conduction of heat would leave a poor thermoelectric.", "The remaining notes are on the crystal's structure and ground state.", "At its size, the gap in r²SCAN+rVV10 is typically 20 to 40% too narrow, by our tests, and can be under half the real one."]}, "run_times": {"this_property": ["r²SCAN single point, 2 runs (6 atoms): 6 s (72 k-points) and 12 s (288 k-points) on 4 vCPUs (AMD EPYC).", "r²SCAN single point with band energies (6 atoms, 180 k-points, bands at 290 k-points): 9 s on 16 vCPUs (AMD EPYC).", "r²SCAN single point with band energies (6 atoms, 180 k-points, bands at 66 k-points): 11 s on 4 vCPUs (AMD EPYC).", "r²SCAN+SOC single point with band energies, 8 runs (6 atoms, 144 k-points): from 5 s (bands at 20 k-points) to 65 s (bands at 148 k-points) on 16 vCPUs, summing to 2.8 min.", "Gaussian-process model of a hybrid's correction to the bands, 3 runs: 2 to 3 s each on 4 vCPUs (Intel Xeon), summing to 8 s.", "HSE06+SOC single point with band energies, 2 runs (6 atoms, 54 k-points, light settings): 51 s (bands at 24 k-points) and 98 s (bands at 19 k-points) on 16 vCPUs (Intel Xeon).", "BoltzTraP2, band interpolation and Boltzmann transport (6 atoms, 6 bands, 615 irreducible k-points): 8 s on 4 vCPUs (Intel Xeon).", "BoltzTraP2, band interpolation and search for valleys (6 atoms, 6 bands, 615 irreducible k-points): 7 s on 4 vCPUs (Intel Xeon).", "Together these used 90 vCPU-minutes."]}}